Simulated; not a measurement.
{"property": "hyperfine couplings of a paramagnetic defect, as ESR and ENDOR would see them", "host": "zinc-blende GaAs", "formula": "GaAs", "defect": "Ga on a site of As next to Ga on a site of As", "symbol": "Ga_As–Ga_As", "charge": 1, "spin_S": "1/2", "method": "Every coupling is calculated by DFT, and not measured, in the plane-wave PAW program VASP 6.6.1 (a patched build), with the tensors as in Szász, Hornos, Marsman and Gali (Phys. Rev. B 88, 075202). Each is under its method's name: the screened hybrid HSE06; DD-PBE0, an unscreened hybrid with a share of 1/ε∞ = 0.086 of exact exchange (with ε∞ from r²SCAN in our DFT code); the meta-GGA r²SCAN; or the GGA PBEsol. With less exact exchange a trapped carrier tends to spread further. The cell has 216 sites, on r²SCAN's lattice from our DFT code, with one mean-value k-point, a cutoff of 280 eV and the PAW files As_GW and Ga_GW. The starting structure and the spin came from an earlier search over sites, shapes and spins, in r²SCAN and HSE06 in our DFT code. HSE06 relaxed it at that spin, aiming at forces under 0.05 eV/Å. Each method was then made self-consistent at that one structure and spin, from HSE06's orbitals. To show the one k-point's error, which is probably smaller in the hybrids, PBEsol was also run on a 2×2×2 Monkhorst–Pack mesh. It leaves out the frozen core's polarisation at As and Ga. No quadrupole coupling is given for Ga, as the field gradient there depends too much on the PAW file or on spin–orbit coupling. The calculation is scalar-relativistic, with no spin–orbit coupling, and so has no g shift and no orbital term. It has no vibrations either. Nuclear spins, moments and abundances are from EasySpin's table, after Stone (IAEA INDC(NDS)-0658 and 0650).", "lab_check": "For nuclei other than transition-metal guests' own, the method passed its check against 73 measured couplings of 45 centres: HSE06's median error in a coupling's size was 7%, with 65 within 30%. DD-PBE0's was 7%, r²SCAN's 10% and PBEsol's 19%. HSE06's median error in 16 measured quadrupole couplings' sizes was 8%, and 58 of 71 centres had the point group of their source's model. Signs weren't checked, and many of the measured values were read from abstracts or from others' tables. Another 8 measured centres have no finished calculation.", "known_error": "In tests in HSE06 on a few centres, the largest coupling of the atom with the most spin changed by up to 7% in a cell twice as large (5 centres, in SiC, AlN, Si₃N₄ and HfO₂), by up to 3% with a higher cutoff and finer grids (9 centres), and by under 1% when relaxed further (10). In the first two of those tests, weaker couplings changed by up to 11% and 6%. All of those were at the Γ point. For five more centres in smaller cells of InGaZnO₄, In₂O₃ and ZnO, three of them at a mean-value point, the higher cutoff and finer grids changed none by over 4%. In narrower gaps the spin reaches further, and the errors are larger: for Se⁺ in Si, in PBEsol, 512 sites on a mesh changed the nearest Si's coupling by about 20%, and a weaker one by over a factor of two. Each PAW file was tested on a few small radicals or free ions, against all-electron X2C in PySCF in the same functional, with the coupling's operator by our own code. Each isotope below has VASP's error in a for the worst test with s-like spin, and for the worst with pure p or d spin, whose a comes from polarisation alone, where there was such a test. Those errors are percentages of the all-electron HSE06 value, and a positive one lies on the side away from zero. With p or d spin, much of r²SCAN's and PBEsol's difference from HSE06 in a is this error in the core's treatment, so b and the atoms' spins compare the functionals more fairly. The field gradients weren't tested in that way. Quadrupole couplings of B, Zn, Ga, Ge and In may be somewhat off. Searching 61 defects again, with three times the random moves, found a lower state at 7 of their 183 stable charges (4%).", "definitions": "Couplings are for H = S·A·I, with the state's whole spin S, and include the sign of the isotope's magnetic moment. The isotropic part a is the contact term. The axial part b is half of the dipolar principal value of largest size, so an axial tensor has a + 2b along its axis and a − b across it. At g = 2, 28.0 MHz splits a line by 1 mT. Vzz is the electric field gradient's principal value of largest size, and η is |Vxx − Vyy|/|Vzz|. In the methods other than HSE06, b and Vzz are from the principal values whose axes lie nearest to HSE06's. An atom's spin is the net spin, in electrons, of all the space that is nearer to it than to any other atom, so a vacancy's is shared among its neighbours. The parts by angular momentum are those within its PAW sphere, which misses much of a diffuse orbital and can take in some of a neighbour's. Places are in Å from the defect's middle. They and the axes are in the Cartesian frame of the primitive cell below. A small v is a vacancy.", "notes": ["Another state, with S = 3/2, was relaxed too, and in HSE06 lies 0.07 eV above this one, which is too close to tell which is the ground state.", "Another structure, with the spin shared otherwise, is lower in HSE06 at this one k-point, though perhaps not on a mesh."], "structure_in_HSE06": {"in_words": "One Ga lies on a 4-fold site of As, with 5 Ga at 2.38 to 2.91 Å. One Ga lies between the sites, with 4 Ga at 2.56 to 2.91 Å. A 4-fold site of As is empty, 3.96 Å from the Ga and 1.12 Å from the Ga. Those two atoms are 2.91 Å apart. A host's atom between the sites, with an empty site beside it, has sometimes just swung aside, with its bonds whole.", "atoms_as_element_x_y_z_spin": ["Ga 1.62 -1.62 -0.03 -0.01", "Ga -0.44 0.44 -0.19 0.24", "Ga 0.21 -3.12 -1.22 0.00", "Ga 3.12 -0.21 -1.22 0.00", "Ga 0.63 -0.63 1.96 0.00", "Ga 0.34 2.63 -1.26 0.14", "Ga -2.63 -0.34 -1.26 0.14", "Ga 2.92 -2.92 1.75 -0.01", "Ga -2.84 2.84 1.88 0.00", "As -1.18 -1.72 -2.70 0.06", "As 1.72 1.18 -2.70 0.06"]}, "spin_on_all_atoms_by_element": {"HSE06": {"As": 0.39, "Ga": 0.61}, "DD-PBE0": {"As": 0.43, "Ga": 0.57}, "r²SCAN": {"As": 0.42, "Ga": 0.58}, "PBEsol": {"As": 0.47, "Ga": 0.53}, "PBEsol on the mesh": {"As": 0.44, "Ga": 0.56}}, "isotopes": {"⁶⁹Ga": {"I": "3/2", "γ/2π_MHz/T": 10.248, "Q_barn": 0.171, "natural_abundance_percent": 60.108, "tests_on_radicals": {"with s-like spin": {"all_electron_a_in_HSE06_MHz": 1783, "VASP's_error_percent": {"HSE06": 1, "r²SCAN": -4, "PBEsol": 1}}, "with pure p spin": {"all_electron_a_in_HSE06_MHz": -310, "VASP's_error_percent": {"HSE06": 6, "r²SCAN": 39, "PBEsol": 2}}, "VASP's_error_in_b_in_HSE06_percent": 3}}, "⁷⁵As": {"I": "3/2", "γ/2π_MHz/T": 7.315, "Q_barn": 0.314, "natural_abundance_percent": 100.0, "tests_on_radicals": {"with s-like spin": {"all_electron_a_in_HSE06_MHz": 1127, "VASP's_error_percent": {"HSE06": 2, "r²SCAN": -3, "PBEsol": 3}}, "with pure p spin": {"all_electron_a_in_HSE06_MHz": -25.0, "VASP's_error_percent": {"HSE06": 43, "r²SCAN": 218, "PBEsol": -30}}, "VASP's_error_in_b_in_HSE06_percent": 1}}}, "about_the_shells": "No symmetry was imposed on the runs. The approximate point group has those of the crystal's operations that keep the nearby atoms within 0.07 Å (0.2 Å in a flexible network, if its bonds match), and the main spins and their couplings within 15%, in HSE06 or on a mesh if one was run. Spins and tensors are averaged over it, since the supercell and its k-point often have less symmetry than the defect. Where they split like nuclei by more than that, the group found is too low. A shell is the nuclei of one element that lie about as far from the defect's middle and whose principal values match within about 5% of the largest, by symmetry or by chance. Its values are their mean, and its place, neighbours and axis are those of one of them. Only the defect's own atoms, those with the most spin and the most strongly coupled are given, and none that lies nearly as close to the defect's image in the next cell. The values are for one frozen structure, whose spin can be gathered on fewer atoms than ESR finds. A real centre that hops or tunnels between like distortions shows their average, and one on another of the host's sites may differ.", "approximate_point_group": "Cs", "shells": [{"nucleus": "⁶⁹Ga", "count": 1, "role": "the defect's own and the one with the most spin in HSE06", "place_Å": "-0.44 0.44 -0.19", "neighbours": "4 Ga at 2.56 to 2.91 Å", "spin_on_each_atom": {"HSE06": 0.241, "DD-PBE0": 0.215, "r²SCAN": 0.219, "PBEsol": 0.186, "PBEsol on the mesh": 0.191}, "spin_in_its_sphere_in_HSE06": {"s": -0.007, "p": 0.204, "d": 0.01}, "isotropic_a_MHz": {"HSE06": -184, "DD-PBE0": -119, "r²SCAN": -189, "PBEsol": -53.0, "PBEsol on the mesh": -56.0}, "axial_b_MHz": {"HSE06": 81.2, "DD-PBE0": 71.5, "r²SCAN": 78.1, "PBEsol": 60.4, "PBEsol on the mesh": 60.2}, "principal_values_in_HSE06_MHz": [-274, -256, -21.4], "axis_of_b_in_HSE06": "0.71 0.71 0.00"}, {"nucleus": "⁶⁹Ga", "count": 1, "role": "the defect's own", "place_Å": "1.62 -1.62 -0.03", "from_the_nearest_atom_with_the_most_spin_Å": 2.91, "neighbours": "5 Ga at 2.38 to 2.91 Å", "spin_on_each_atom": {"HSE06": -0.012, "DD-PBE0": -0.007, "r²SCAN": -0.009, "PBEsol": -0.002, "PBEsol on the mesh": -0.001}, "spin_in_its_sphere_in_HSE06": {"p": -0.012}, "isotropic_a_MHz": {"HSE06": 1.68, "DD-PBE0": 0.72, "r²SCAN": 6.66, "PBEsol": -0.92, "PBEsol on the mesh": -0.91}, "axial_b_MHz": {"HSE06": -3.85, "DD-PBE0": -2.47, "r²SCAN": -3.31, "PBEsol": -1.72, "PBEsol on the mesh": -1.72}, "principal_values_in_HSE06_MHz": [-6.03, 5.72, 5.34], "axis_of_b_in_HSE06": "0.71 -0.71 0.01"}, {"nucleus": "⁶⁹Ga", "count": 2, "place_Å": "-2.63 -0.34 -1.26", "from_the_nearest_atom_with_the_most_spin_Å": 2.56, "neighbours": "3 As at 2.44 to 2.46 Å and 1 Ga at 2.56 Å", "spin_on_each_atom": {"HSE06": 0.143, "DD-PBE0": 0.123, "r²SCAN": 0.129, "PBEsol": 0.103, "PBEsol on the mesh": 0.107}, "spin_in_its_sphere_in_HSE06": {"s": 0.013, "p": 0.104, "d": 0.011}, "isotropic_a_MHz": {"HSE06": 167, "DD-PBE0": 154, "r²SCAN": 146, "PBEsol": 149, "PBEsol on the mesh": 157}, "axial_b_MHz": {"HSE06": 44.4, "DD-PBE0": 37.7, "r²SCAN": 41.6, "PBEsol": 30.5, "PBEsol on the mesh": 31.3}, "principal_values_in_HSE06_MHz": [256, 124, 121], "axis_of_b_in_HSE06": "0.62 0.54 0.56"}, {"nucleus": "⁷⁵As", "count": 2, "place_Å": "1.72 1.18 -2.70", "from_the_nearest_atom_with_the_most_spin_Å": 3.39, "neighbours": "4 Ga at 2.45 to 2.47 Å", "spin_on_each_atom": {"HSE06": 0.06, "DD-PBE0": 0.056, "r²SCAN": 0.058, "PBEsol": 0.051, "PBEsol on the mesh": 0.05}, "spin_in_its_sphere_in_HSE06": {"s": 0.003, "p": 0.032, "d": 0.001}, "isotropic_a_MHz": {"HSE06": 47.3, "DD-PBE0": 44.8, "r²SCAN": 54.6, "PBEsol": 48.5, "PBEsol on the mesh": 51.0}, "axial_b_MHz": {"HSE06": 22.8, "DD-PBE0": 21.1, "r²SCAN": 22.3, "PBEsol": 18.8, "PBEsol on the mesh": 18.4}, "principal_values_in_HSE06_MHz": [93.0, 25.7, 23.3], "axis_of_b_in_HSE06": "0.73 -0.10 -0.67", "quadrupole_coupling_eQVzz/h_MHz": {"HSE06": 47.7, "DD-PBE0": 45.7, "r²SCAN": 45.4, "PBEsol": 42.9, "PBEsol on the mesh": 45.4}, "η_in_HSE06": 0.64}, {"nucleus": "⁷⁵As", "count": 2, "place_Å": "-4.01 -1.69 0.24", "from_the_nearest_atom_with_the_most_spin_Å": 4.18, "neighbours": "4 Ga at 2.44 to 2.47 Å", "spin_on_each_atom": {"HSE06": 0.049, "DD-PBE0": 0.048, "r²SCAN": 0.049, "PBEsol": 0.046, "PBEsol on the mesh": 0.042}, "spin_in_its_sphere_in_HSE06": {"s": 0.001, "p": 0.027, "d": 0.001}, "isotropic_a_MHz": {"HSE06": 22.9, "DD-PBE0": 17.7, "r²SCAN": 29.3, "PBEsol": 17.4, "PBEsol on the mesh": 22.2}, "axial_b_MHz": {"HSE06": 18.9, "DD-PBE0": 18.7, "r²SCAN": 19.5, "PBEsol": 17.6, "PBEsol on the mesh": 15.7}, "principal_values_in_HSE06_MHz": [60.7, 5.07, 3.07], "axis_of_b_in_HSE06": "0.72 0.67 -0.17", "quadrupole_coupling_eQVzz/h_MHz": {"HSE06": 18.2, "DD-PBE0": 15.4, "r²SCAN": 15.9, "PBEsol": 11.8, "PBEsol on the mesh": 14.5}, "η_in_HSE06": 0.16}, {"nucleus": "⁶⁹Ga", "count": 1, "place_Å": "0.63 -0.63 1.96", "from_the_nearest_atom_with_the_most_spin_Å": 2.63, "neighbours": "2 As at 2.42 Å and 2 Ga at 2.43 to 2.63 Å", "spin_on_each_atom": {"HSE06": 0.003, "DD-PBE0": 0.003, "r²SCAN": 0.002, "PBEsol": 0.004, "PBEsol on the mesh": 0.007}, "spin_in_its_sphere_in_HSE06": {"s": -0.003, "p": -0.001, "d": 0.003}, "isotropic_a_MHz": {"HSE06": -49.5, "DD-PBE0": -35.8, "r²SCAN": -31.4, "PBEsol": -25.7, "PBEsol on the mesh": -20.1}, "axial_b_MHz": {"HSE06": -2.33, "DD-PBE0": -1.55, "r²SCAN": -1.85, "PBEsol": -1.07, "PBEsol on the mesh": -1.16}, "principal_values_in_HSE06_MHz": [-54.2, -49.5, -44.9]}, {"nucleus": "⁶⁹Ga", "count": 2, "place_Å": "-2.65 -3.11 -4.09", "from_the_nearest_atom_with_the_most_spin_Å": 5.72, "neighbours": "4 As at 2.44 to 2.45 Å", "spin_on_each_atom": {"HSE06": 0.021, "DD-PBE0": 0.021, "r²SCAN": 0.021, "PBEsol": 0.021, "PBEsol on the mesh": 0.021}, "spin_in_its_sphere_in_HSE06": {"s": 0.002, "p": 0.016, "d": 0.003}, "isotropic_a_MHz": {"HSE06": 25.0, "DD-PBE0": 26.1, "r²SCAN": 26.4, "PBEsol": 30.5, "PBEsol on the mesh": 36.6}, "axial_b_MHz": {"HSE06": 7.23, "DD-PBE0": 7.12, "r²SCAN": 7.54, "PBEsol": 6.79, "PBEsol on the mesh": 6.61}, "principal_values_in_HSE06_MHz": [39.5, 18.2, 17.4], "axis_of_b_in_HSE06": "0.61 0.59 0.53"}, {"nucleus": "⁶⁹Ga", "count": 1, "place_Å": "2.92 -2.92 1.75", "from_the_nearest_atom_with_the_most_spin_Å": 5.14, "neighbours": "3 As at 2.45 to 2.54 Å and 1 Ga at 2.56 Å", "spin_on_each_atom": {"HSE06": -0.01, "DD-PBE0": -0.007, "r²SCAN": -0.008, "PBEsol": -0.004, "PBEsol on the mesh": -0.004}, "spin_in_its_sphere_in_HSE06": {"s": -0.002, "p": -0.006}, "isotropic_a_MHz": {"HSE06": -32.6, "DD-PBE0": -21.3, "r²SCAN": -23.4, "PBEsol": -14.7, "PBEsol on the mesh": -15.2}, "axial_b_MHz": {"HSE06": -2.73, "DD-PBE0": -1.76, "r²SCAN": -2.28, "PBEsol": -1.11, "PBEsol on the mesh": -1.22}, "principal_values_in_HSE06_MHz": [-38.1, -30.0, -29.7], "axis_of_b_in_HSE06": "0.56 -0.56 0.61"}], "agreement_between_methods": {"about": "Each is against HSE06. The overlap is 1 − Σ|s − s′|/Σ(|s| + |s′|) over all atoms, and is 1 where their spins are the same. The counts and the mean are over the shells above that have a principal value of 5 MHz or more in HSE06, and the mean is of the changes' sizes, in the principal value whose axis lies nearest to that of HSE06's largest.", "DD-PBE0": {"overlap_of_the_atoms'_spins": 0.93, "shells_with_the_same_sign_of_a": "8 of 8", "same_strongest_shell": false, "mean_change_in_the_largest_principal_value_percent": 19}, "r²SCAN": {"overlap_of_the_atoms'_spins": 0.95, "shells_with_the_same_sign_of_a": "8 of 8", "same_strongest_shell": true, "mean_change_in_the_largest_principal_value_percent": 25}, "PBEsol": {"overlap_of_the_atoms'_spins": 0.85, "shells_with_the_same_sign_of_a": "7 of 8", "same_strongest_shell": false, "mean_change_in_the_largest_principal_value_percent": 30}}, "host_crystal": {"space_group": "F-43m", "primitive_cell_Å": ["2.8340 -2.8341 0.0000", "-2.8340 0.0000 -2.8340", "2.8340 2.8341 0.0000"], "supercell_matrix": [[3, 6, 3], [3, 0, 3], [3, 0, -3]], "nearest_image_Å": 17}, "run_times": ["a rough start in PBEsol or PBEsol+U, an HSE06 relaxation, and the couplings in HSE06 and then in the three other methods, and in PBEsol on a mesh, in VASP (216 atoms): 6,794 s on 32 vCPUs (AMD EPYC).", "a rough start in PBEsol or PBEsol+U and an HSE06 relaxation of the other state, in VASP (216 atoms): 2,684 s on 32 vCPUs (Intel Xeon)."]}